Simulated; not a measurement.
{"step": "(CH3)3CN* → CH3C(CH2)(CH3)N* + H*", "covered_by": "Si*, 21 in the cell, or 16.9 a nm²", "face": "tetragonal MoSi₂(112)", "about": "Part of a network of reactions for the thermal atomic layer deposition of MoSi2 on itself. The slab was cut from the crystal at rev-vdW-DF2's lattice (a = 3.215, c = 7.867 Å), and is 8.3 Å thick, with its lowest 57% of atoms held and Si outermost. In rev-vdW-DF2 it had the lowest surface energy of 19 endings of 9 low-index faces that aren't polar, each in its smallest cell, at chemical potentials midway between those of the film's equilibria with its two neighbouring solids. In rev-vdW-DF2's tests of this slab with Cl, CO and an adatom, a finer k-mesh than the energies' moved an energy of adsorption by up to 0.02 eV (1.8%), a wider cell (where the site was the same) by 0.03 eV (2.3%), and more held layers by 0.09 eV (7.4%), where the percentages are of those energies' mean size. Its outer atoms shift off their symmetric places, in patterns that lie within 0.02 eV a cell of one another. The film is taken to be this form of the crystal, though it may grow in another, or be amorphous.", "method": "Plane-wave PAW DFT in our DFT code. rev-vdW-DF2 made the structures and vibrations, from starts that learned potentials proposed, and r²SCAN+rVV10, optB88-vdW and RPBE are single points on those structures. optB88-vdW is close kin to rev-vdW-DF2, so their agreement shows little. RPBE has no dispersion, so it binds large fragments too weakly, to the slab and to each other. A star marks what is adsorbed. Energies are electronic, with no zero-point energy unless they say so. PET-MAD ran with D3 dispersion. The slab is Mo24Si60, with its lowest 48 atoms held, in a cell of 1.24 nm² by 27.5 Å, with a dipole correction. Its k-mesh is 2×2 shifted for structures and 3×3 for energies, which are extrapolated from a Gaussian smearing of 0.2 eV. Each energy had a search for lower electronic states. rev-vdW-DF2's also tested for a magnet, and the other methods have spin only where it found one. In a bond or a structure the slab's atoms are marked (s) and the layer's (l), and z is from the slab's highest atom under the layer alone. Atoms count as bonded within 1.22 times the sum of their covalent radii plus 0.1 Å, and hollows of different stacking aren't told apart. Wavenumbers are with the slab held still, so by the reduced mass the stretch of a bond to one of its atoms is too low, by up to about half where that atom is much the lighter. The layer is held still too, so the stretch of a heavy atom's bond to one of its light atoms can be several times too low. The layer serves as the surface. Its atoms stay near their places in the lowest arrangement found in which all touch the slab, and none of the slab's moves by over about 1.8 Å. Each energy is taken against that layer alone. Whatever the equation names is added to the whole layer. Whether such a layer would form, or last at a process's temperature, isn't tested here. Each reactant and product is at its lowest found, in a cell of its own with the whole layer.", "the_layer_alone_in_rev-vdW-DF2": {"copies_by_their_bonds": {"Si to 1 Si": 10, "Si to 1 Mo and 2 Si": 5, "Si to 1 Mo and 3 Si": 2, "no bond to the slab": 2, "Si to 1 Mo and 1 Si": 1, "Si to 1 Mo and 4 Si": 1}, "contacts_of_bonding_length_between_copies": {"Si–Si": 33}, "it_rebuilds_the_face": "It moves atoms of the slab by up to about 1.6 Å."}, "search": "The learned potential PET-MAD began 18 scans and 40 guesses with the bonds half made, and refined the lowest. DFT tried 2 of its lowest paths, and a lower one may exist. Moves between sites are taken to be faster than the step.", "known_errors": ["Against 15 barriers of small molecules on Ru, Rh, Ir and NiAl, derived from measurements (three are those of functionals that match molecular beams, one of them RPBE), the mean absolute error was 0.41 eV (46% of the mean size) in rev-vdW-DF2, 0.50 (55%) in r²SCAN+rVV10, 0.35 (39%) in optB88-vdW and 0.16 (18%) in RPBE. On average rev-vdW-DF2 put the 7 from the gas 0.56 eV (77%) too low, the 5 splittings on the surface 0.29 eV (31%) too low and the 3 recombinations 0.28 eV (22%) too high. In rev-vdW-DF2, 29 differences between them of over 0.2 eV (0.87 on average) were 58% off, and 86% had the right sign. So rev-vdW-DF2 missed our pass mark (0.2 eV and 25%, with differences under 50% off and 85% right in sign). RPBE met it. Trends between faces are barely tested. No measured case had a halogen, a precursor or a large ligand, or was on Mo or a silicide.", "That check is of clean faces. Among spectators only two values were checked, water's binding among O on Ru and CO's barrier to burning among O on Rh (with 0.44 of a layer, against the measured 0.5), and the mean absolute error was 0.18 eV (20% of the mean size) in rev-vdW-DF2, 0.33 (37%) in r²SCAN+rVV10, 0.18 (21%) in optB88-vdW and 0.27 (30%) in RPBE. These are too few for a pass.", "A lower arrangement may exist. A fragment that is no step's reactant has seldom had such a start.", "Of 161 random states and tops on covered faces, a search twice as long from another seed found one lower by over 0.1 eV for 29 (18%), by 1.12 eV at most, and only a higher one for 25. It found one for 1 of the 2 that had none.", "In 14 random cases with no spin in the narrower cells, VASP's r²SCAN+rVV10 gave the saddles' heights over their two ends within 0.008 eV of this program's on average (1.0% of their mean size), and 0.04 eV at worst."], "outcome": "The top is a saddle that was converged on DFT's forces, with a negative curvature along its mode. DFT relaxations from its two sides gave the structures before and after it. Those could stop at 0.05 eV/Å, so either may be a shelf and no true minimum.", "top_above_the_reactants_eV": {"covered": {"rev-vdW-DF2": 2.04, "r²SCAN+rVV10": 2.16, "optB88-vdW": 1.98, "RPBE": 2.33, "range": "0.35 eV, 16% of their mean size (0.18 eV without RPBE)"}, "clean": {"rev-vdW-DF2": 1.81, "r²SCAN+rVV10": 1.79, "optB88-vdW": 1.91, "RPBE": 1.85}}, "top_above_the_products_eV": {"covered": {"rev-vdW-DF2": 2.65, "r²SCAN+rVV10": 2.92, "optB88-vdW": 2.68, "RPBE": 2.77, "range": "0.27 eV, 10% of their mean size (0.27 eV without RPBE)"}, "clean": {"rev-vdW-DF2": 2.21, "r²SCAN+rVV10": 2.31, "optB88-vdW": 2.32, "RPBE": 2.23}}, "reaction_energy_eV": {"covered": {"rev-vdW-DF2": -0.61, "r²SCAN+rVV10": -0.77, "optB88-vdW": -0.71, "RPBE": -0.44, "range": "0.33 eV, 52% of their mean size (0.16 eV without RPBE)", "signs": "agree"}, "clean": {"rev-vdW-DF2": -0.4, "r²SCAN+rVV10": -0.52, "optB88-vdW": -0.41, "RPBE": -0.38}}, "rise_of_the_top_from_the_clean_face_eV": {"rev-vdW-DF2": -0.07, "r²SCAN+rVV10": -0.13, "optB88-vdW": -0.3, "RPBE": 0.08, "range": "0.38 eV, 262% of their mean size (0.23 eV without RPBE)", "signs": "differ, but only by RPBE's"}, "rates": {"about": "By transition-state theory, at kT/h over the highest in free energy of the top and the two sides, with no tunnelling, diffusion or count of equivalent paths. Where two fragments meet, a constant is per site, and is to be multiplied by both coverages. The adsorbate's atoms vibrate harmonically on a rigid slab, with imaginary modes and those under 50 cm⁻¹ raised to that, which understates the entropy of what is loosely bound. They leave out the layer's own vibrations and the entropy of its arrangements.", "°C": [200, 300, 400], "forward": {"rev-vdW-DF2_zero_point_change_to_the_top_eV": -0.18, "rev-vdW-DF2_prefactor_over_the_top_at_300_°C_per_s": "1.3e+12", "log10_rate_constant_per_s": {"rev-vdW-DF2": [-7.7, -4.2, -1.7], "r²SCAN+rVV10": [-8.9, -5.2, -2.6], "optB88-vdW": [-7.1, -3.7, -1.3], "RPBE": [-10.8, -6.7, -3.9], "range": [3.7, 3.0, 2.6], "range_without_RPBE": [1.8, 1.5, 1.3]}}, "backward": {"rev-vdW-DF2_zero_point_change_to_the_top_eV": -0.08, "rev-vdW-DF2_prefactor_over_the_top_at_300_°C_per_s": "5.5e+12", "log10_rate_constant_per_s": {"rev-vdW-DF2": [-14.7, -9.8, -6.4], "r²SCAN+rVV10": [-17.6, -12.2, -8.5], "optB88-vdW": [-15.0, -10.1, -6.7], "RPBE": [-15.9, -10.9, -7.3], "range": [2.9, 2.4, 2.1], "range_without_RPBE": [2.9, 2.4, 2.1]}}}, "in_rev-vdW-DF2": {"apart": {"(CH3)3CN*": "N to 2 Si", "CH3C(CH2)(CH3)N*": "C to 1 Si; N to 2 Si", "H*": "H to 1 Si"}, "along_the_path": {"before": {"eV_against_the_top_on_the_structures_mesh": -2.04, "parting_C6–H8_Å": 1.1, "bonded": "N to 2 Si"}, "top": {"eV_against_the_top_on_the_structures_mesh": 0.0, "parting_C6–H8_Å": 1.79, "bonded": "H to 1 Si; N to 2 Si"}, "after": {"eV_against_the_top_on_the_structures_mesh": -2.11, "parting_C6–H8_Å": 4.56, "bonded": "C to 1 Si; H to 1 Si; N to 2 Si"}}, "at_the_top": {"bonds_to_the_slab_Å": {"H8–Si(l)": [1.68], "N14–Si(l)": [1.78, 1.79]}, "own_bonds_Å": {"C1–C5": 1.54, "C5–C6": 1.52, "C5–C10": 1.55, "C5–N14": 1.5}, "bader_charge_e": -1.83, "bader_charges_e": {"C1": 0.01, "C5": 0.36, "C6": -0.17, "C10": 0.02, "N14": -1.8}, "work_function_eV": {"the_layer_alone": 4.62, "with_it": 4.04}, "wavenumbers_cm-1": "998i 108 135 169 230 240 252 304 317 398 461 481 500 648 728 757 785 870 898 920 983 985 1031 1110 1131 1139 1172 1335 1345 1375 1412 1422 1434 1442 2925 2931 2997 3002 3009 3024 3039 3149", "structure_Å": "C1 0.00 0.00 4.77; H2 0.66 -0.88 4.88; H3 -0.14 0.44 5.77; H4 0.49 0.75 4.13; C5 -1.37 -0.42 4.21; C6 -2.30 0.78 4.14; H7 -2.71 1.14 3.20; H8 -1.23 2.13 3.68; H9 -2.66 1.24 5.06; C10 -1.90 -1.51 5.18; H11 -1.15 -2.31 5.27; H12 -2.84 -1.94 4.81; H13 -2.09 -1.09 6.18; N14 -1.23 -1.00 2.83; Si(l) -0.47 2.89 2.39; Si(l) -2.77 -1.24 1.95; Si(l) 0.27 -1.66 2.14"}}, "doubts": ["Some of these results are doubtful; see the notes after them."], "notes_on_the_results": {"doubts": ["(CH3)3CN* moves distant atoms of the slab or the layer by up to 0.8 Å, so its energy may include a change of the face itself.", "CH3C(CH2)(CH3)N* moves distant atoms of the slab or the layer by up to 0.67 Å, so its energy may include a change of the face itself.", "CH3C(CH2)(CH3)N* on the clean face moves an atom of the slab by 0.76 Å, so it doesn't simply lie on the face as that was cut.", "H* moves distant atoms of the slab or the layer by up to 0.57 Å, so its energy may include a change of the face itself.", "The top moves distant atoms of the slab or the layer by up to 0.66 Å, so its energy may include a change of the face itself.", "The top is taken against the reactant's rearranged layer too."]}, "run_times": ["a search for a fragment's layers with the learned potential PET-MAD (113 atoms): 2,237 s on 16 vCPUs (AMD EPYC).", "anneals by molecular dynamics, and relaxations with a learned potential, and not DFT (105 atoms): 147 s on one shared H100.", "relaxations with a learned potential, and not DFT (105 atoms): 1 s on one shared H100.", "rev-vdW-DF2 relaxation of a slab in our DFT code, 5 runs (105 atoms): 83 to 155 s each on 16 vCPUs (AMD EPYC).", "rev-vdW-DF2 single point on a slab in our DFT code, with a search for lower electronic states, 6 runs (105 to 119 atoms): 18 to 1,080 s each on 16 vCPUs (AMD EPYC, Intel Xeon).", "a search for a fragment's poses with the learned potential PET-MAD (119 atoms): 1,139 s on 16 vCPUs (Intel Xeon).", "a search for a step's saddles with the learned potential PET-MAD (119 atoms): 2,344 s on 16 vCPUs (Intel Xeon).", "rev-vdW-DF2 search for a saddle and its ends in our DFT code, with the learned potential PET-MAD choosing the steps (119 atoms): 1,766 s on 16 vCPUs (Intel Xeon).", "r²SCAN+rVV10 single point on a slab in our DFT code, with a search for lower electronic states, 3 runs (105 to 119 atoms): 186 to 304 s each on 16 vCPUs (AMD EPYC, Intel Xeon).", "optB88-vdW single point on a slab in our DFT code, with a search for lower electronic states, 3 runs (105 to 119 atoms): 37 to 187 s each on 16 vCPUs (AMD EPYC, Intel Xeon).", "RPBE single point on a slab in our DFT code, with a search for lower electronic states, 3 runs (105 to 119 atoms): 45 to 65 s each on 16 vCPUs (AMD EPYC, Intel Xeon).", "rev-vdW-DF2 force constants of an adsorbate by finite differences in our DFT code, 3 runs (119 atoms): 1,499 to 2,071 s each on 16 vCPUs (Intel Xeon)."]}